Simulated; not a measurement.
{"formula": "Ba4AlGe3", "space_group": "Pmm2", "property": "relaxed structure and formation energy", "method": {"name": "r²SCAN", "program": "dft", "known_error": "On alloys and other crystals with few anions or none in our tests, it missed measured formation enthalpies by 0.05 eV per atom and volumes by 1.5% on average. Its competing phases and elements may have used any of our builds. Put on one zero, their energies agreed within 0.13 meV per atom in nine of ten, but about one magnetic run in fifty ended in another state."}, "notes": ["A learned potential took the relaxation's first steps, and DFT finished it. No distortion of lower symmetry was looked for, except any that an order of spins or orbitals brings, so the crystal may be unstable against one.", "The hull is built from a list of measured and predicted phases of these elements, in the same method. Most of those were relaxed by a learned potential and then loosely by DFT, which in a few left the potential's cell as it was.", "The states at the Fermi level are averaged over about 0.1 eV.", "A label such as Ba1 counts that element's sites, in the structure's order.", "The formation energy is relative to bcc Ba, fcc Al and diamond Ge.", "Our list of phases has no other structure of this formula, so none was compared."], "caution": "Some of these results are doubtful; see the notes after them.", "values": {"formation_energy_eV_per_atom": -0.613, "energy_above_hull_meV_per_atom": 33, "cohesive_energy_eV_per_atom": 3.54, "band_gap_eV": 0.0, "states_at_fermi_level_per_eV_per_atom": 0.28, "unenhanced_sommerfeld_coefficient_mJ_per_K2_per_mol_of_atoms": 0.66, "density_g_per_cm3": 4.82, "volume_Å3_per_atom": 34.2, "magnetic_order": "ferromagnetic", "kind_of_order_is_decided_in_this_method": false, "net_moment_μB_per_formula_unit": 0.74, "dimensions_of_bonding": 3, "is_polar": true, "nearest_neighbours_Å": {"Al–Ge": 2.63, "Ge–Ge": 2.66, "Ba–Ge": 3.46, "Ba–Al": 3.52}, "neighbours": {"Ba1": "6 Ge (4 at 3.46 and 2 at 3.50 Å), 1 Al at 3.92 Å and 8 Ba (2 at 3.93, 2 at 4.35 and 4 at 4.39 Å)", "Ba2": "5 Ge (4 at 3.49 and 1 at 3.58 Å), 2 Al at 3.54 Å and 8 Ba (2 at 4.17, 4 at 4.30 and 2 at 4.35 Å)", "Ba3": "7 Ge (4 at 3.46, 2 at 3.51 and 1 at 3.68 Å) and 8 Ba (2 at 3.93, 4 at 4.30 and 2 at 4.35 Å)", "Ba4": "4 Al at 3.52 Å, 3 Ge (2 at 3.62 and 1 at 3.70 Å) and 8 Ba (2 at 4.17, 2 at 4.35 and 4 at 4.39 Å)", "Al": "2 Ge at 2.63 Å (111° apart) and 7 Ba (4 at 3.52, 2 at 3.54 and 1 at 3.92 Å)", "Ge1 and Ge3": "2 Ge at 2.66 Å (109° apart) and 7 Ba at 3.46 to 3.70 Å", "Ge2": "2 Al at 2.63 Å (111° apart) and 7 Ba (4 at 3.49, 2 at 3.62 and 1 at 3.68 Å)"}, "lowest_mixture_of_other_formulas": [{"formula": "Ba3Al2Ge2", "space_group": "Immm", "share_of_atoms": 0.438, "formation_energy_eV_per_atom": -0.586, "structure_is_from": "the Materials Project"}, {"formula": "BaGe", "space_group": "Cmcm", "share_of_atoms": 0.375, "formation_energy_eV_per_atom": -0.719, "structure_is_from": "the Materials Project"}, {"formula": "Ba2Ge", "space_group": "Pnma", "share_of_atoms": 0.188, "formation_energy_eV_per_atom": -0.64, "structure_is_from": "the Materials Project"}], "energy_above_that_mixture_meV_per_atom": 33}, "structure": {"cell": {"a": 4.347, "b": 5.09, "c": 12.365}, "sites": [["Ba", "1a", 0, 0, 0], ["Ba", "1b", 0, 0.5, 0.4833], ["Ba", "1c", 0.5, 0, 0.2649], ["Ba", "1d", 0.5, 0.5, 0.7707], ["Al", "1a", 0, 0, 0.6827], ["Ge", "1b", 0, 0.5, 0.1942], ["Ge", "1c", 0.5, 0, 0.5625], ["Ge", "1d", 0.5, 0.5, 0.0699]], "relaxed_in": "r²SCAN", "before_relaxation": {"source": "a calculated one from the Alexandria database", "space_group": "Pmm2", "cell": {"a": 4.372, "b": 5.089, "c": 12.516}, "sites": [["Ba", "1a", 0, 0, 0], ["Ba", "1b", 0, 0.5, 0.4871], ["Ba", "1c", 0.5, 0, 0.2677], ["Ba", "1d", 0.5, 0.5, 0.7744], ["Al", "1a", 0, 0, 0.6846], ["Ge", "1b", 0, 0.5, 0.196], ["Ge", "1c", 0.5, 0, 0.5661], ["Ge", "1d", 0.5, 0.5, 0.0715]]}}, "notes_on_the_results": {"notes": ["The relaxed crystal is itself among the listed phases, one from Alexandria.", "The magnetic order is undecided, since no order with opposed spins was tried. DFT often gives a metal weak moments that the real one lacks, so this one's may not be real.", "Its electrons could fill whole bands, but these overlap the next by at least 0.79 eV."]}, "run_times": {"relaxation_and_ground_state": ["The learned potential PET-MAD, first guess at the structure, which DFT may not use (8 atoms): 11 s on 4 vCPUs (AMD EPYC).", "r²SCAN single point, 5 runs (8 atoms): from 16 s (40 k-points, spin-polarised) to 35 s (324 k-points) on 4 vCPUs (AMD EPYC), summing to 2.1 min.", "r²SCAN single point (8 atoms, 324 k-points, spin-polarised): 20 s on 16 vCPUs (AMD EPYC).", "r²SCAN relaxation, 2 runs (8 atoms, 168 k-points): 13 s (4 steps) and 24 s (spin-polarised, 5 steps) on 16 vCPUs (AMD EPYC).", "r²SCAN single point with band energies (8 atoms, 324 k-points, bands at 177 k-points, spin-polarised): 34 s on 16 vCPUs (AMD EPYC).", "Together these used 33 vCPU-minutes."]}}